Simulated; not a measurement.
{"material": "amorphous Co₅₈B₃₃Mn₉", "nominal_atomic_percent": {"B": 33.0, "Co": 58.0, "Mn": 9.0}, "how_its_cells_were_made": "The learned potential PET-OMat-S 1.0 cooled 4 melts of about 100 atoms (starting temperature 2600 to 2900 K) at 70 to 80 K/ps, with its pressure corrected to DFT's, to 45% of their starting temperature, and then to 300 K in a few ps. VASP, in r²SCAN at one k-point, with collinear spin from a ferromagnetic start, then relaxed each glass's atoms and volume at 0 K. So fast a quench leaves more disorder than a real glass has, and the composition may really crystallise or unmix.", "cell": "Number 1 of 4. One cell's values scatter about the glass's.", "atoms_in_the_cell": {"B": 33, "Co": 58, "Mn": 9}, "structure": {"method": "A learned potential's quench, relaxed in r²SCAN by VASP.", "cubic_cell_side_angstrom": 9.709, "positions_angstrom": {"B": [[0.07, 0.92, 7.66], [9.52, 1.83, 4.89], [0.33, 8.27, 5.24], [9.42, 6.87, 8.22], [6.72, 9.33, 0.43], [3.2, 0.27, 2.36], [4.89, 6.9, 2.61], [2.71, 7.64, 9.31], [3.68, 2.35, 9.14], [4.75, 5.3, 5.45], [5.66, 7.0, 8.1], [7.84, 7.99, 3.23], [0.68, 4.06, 9.45], [4.95, 2.62, 7.71], [1.1, 4.09, 7.73], [8.96, 5.26, 4.46], [3.21, 7.83, 5.84], [6.95, 2.57, 9.65], [7.41, 4.2, 9.11], [6.73, 3.76, 3.71], [2.7, 6.19, 0.6], [2.78, 9.53, 6.22], [1.24, 5.26, 0.92], [4.51, 8.61, 3.2], [9.57, 1.12, 0.82], [8.61, 7.1, 1.69], [7.66, 4.59, 7.23], [4.42, 3.85, 1.75], [5.51, 1.15, 4.66], [1.69, 4.75, 6.19], [1.78, 0.28, 7.68], [3.23, 3.31, 3.02], [1.86, 6.92, 2.98]], "Co": [[3.16, 6.03, 6.53], [5.2, 3.69, 9.43], [8.47, 7.15, 5.03], [1.28, 0.03, 1.83], [1.28, 6.39, 4.87], [3.48, 1.27, 7.52], [4.99, 8.06, 0.0], [8.09, 0.85, 9.04], [8.55, 9.22, 1.62], [8.82, 3.0, 0.61], [8.85, 8.68, 7.18], [5.6, 4.91, 7.35], [3.17, 4.06, 4.92], [8.23, 1.22, 6.46], [5.11, 4.94, 3.47], [1.41, 5.84, 8.59], [3.87, 8.45, 7.65], [7.5, 6.67, 7.31], [2.09, 1.68, 3.57], [4.55, 9.13, 5.13], [5.49, 1.13, 9.2], [6.88, 2.78, 7.69], [5.19, 2.43, 3.13], [5.3, 7.1, 6.21], [6.58, 5.97, 9.55], [6.57, 7.69, 1.68], [0.89, 7.36, 0.87], [8.16, 7.87, 9.43], [3.58, 1.66, 5.25], [6.11, 7.3, 4.09], [6.49, 8.87, 8.0], [9.5, 1.55, 2.87], [6.4, 9.55, 3.4], [8.73, 9.59, 4.3], [6.92, 8.92, 5.68], [2.85, 4.14, 0.16], [0.55, 9.36, 9.2], [5.72, 0.95, 6.69], [1.31, 2.58, 6.37], [6.93, 5.32, 5.31], [8.56, 3.66, 2.93], [3.66, 6.81, 4.2], [9.48, 5.41, 6.63], [0.86, 0.32, 5.85], [2.73, 5.18, 2.47], [8.38, 3.46, 5.57], [9.15, 3.09, 7.93], [7.55, 5.81, 2.97], [3.21, 7.85, 1.79], [4.99, 0.06, 1.58], [3.48, 2.03, 1.4], [7.36, 1.85, 4.29], [8.94, 5.52, 0.33], [6.64, 4.03, 1.54], [4.7, 5.74, 1.14], [0.21, 7.93, 3.18], [3.96, 6.1, 8.69], [0.25, 5.62, 2.63]], "Mn": [[3.26, 3.8, 7.44], [0.86, 3.83, 4.3], [7.15, 1.52, 1.75], [1.23, 3.2, 1.76], [1.43, 2.06, 9.01], [2.25, 8.89, 4.09], [1.43, 7.82, 7.17], [3.01, 0.04, 9.68], [5.54, 3.22, 5.53]]}}, "density": {"method": "The volume that VASP's r²SCAN gave after the learned potential's quench.", "known_error": "Against 31 measured amorphous metals it was 3% high on average, and its root-mean-square error in a change was 9%.", "g_per_cm3": 7.75}}